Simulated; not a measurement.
{"formula": "Y3NiAlS7", "space_group": "P6_3", "property": "electric field gradients and quadrupole couplings", "method": {"name": "r²SCAN", "program": "our DFT code", "known_error": "In our tests on 74 crystals, none a known magnet or with a U, 83 quadrupole couplings lay typically 10% from the measured ones, but small ones can be far off, and in four salts with nearly degenerate d orbitals Fe's Mössbauer splittings were mostly 1.6 to 3 times too large."}, "notes": ["The gradients are for atoms at rest. Vzz is the tensor's principal value of largest size. A coupling is the size of eQVzz/h, for the isotope's tabulated quadrupole moment Q (Stone, IAEA, INDC(NDS)-0833, 2021). A site's number counts its element's sites in the structure's order.", "The gradient at Ni is less sure than the known error says. In our repeats of gradients over 0.3 × 10²¹ V/m² that passed our other checks, our DFT code's and VASP's sizes differed by over a quarter at 17 of 48 sites of Ni and 12 of 44 of Ir, against 4% of all others.", "The gradients are those of the magnetic state, whose order, uneven filling of the orbitals or slight distortion can give a site a gradient or an asymmetry that the structure's symmetry forbids. Where it makes a site's atoms differ, the largest is given. An NQR line leaves out the hyperfine field of that order, which would split it.", "The remaining notes are on the crystal's structure and ground state.", "r²SCAN can choose the wrong magnetic order, or give one to a crystal that really has none."], "caution": "The crystal's structure or ground state is in some doubt; see the notes after the results.", "values": {"sites": {"Y": {"Vzz_1e21_V_per_m2": -5.65, "asymmetry": 0.27}, "Ni": {"Vzz_1e21_V_per_m2": 1.11, "asymmetry": 0.0, "isotope": "61Ni", "quadrupole_coupling_size_MHz": 4.34, "highest_NQR_line_MHz": 2.17}, "Al": {"Vzz_1e21_V_per_m2": -0.2, "asymmetry": 0.0, "Vzz_axis": "along c (towards a neighbouring S)", "isotope": "27Al", "quadrupole_coupling_size_MHz": 0.715, "highest_NQR_line_MHz": 0.215}, "S1": {"Vzz_1e21_V_per_m2": 4.45, "asymmetry": 0.0, "isotope": "33S", "quadrupole_coupling_size_MHz": 7.46, "highest_NQR_line_MHz": 3.73}, "S2": {"Vzz_1e21_V_per_m2": 1.99, "asymmetry": 0.41, "isotope": "33S", "quadrupole_coupling_size_MHz": 3.34, "highest_NQR_line_MHz": 1.72}, "S3": {"Vzz_1e21_V_per_m2": -3.59, "asymmetry": 0.22, "isotope": "33S", "quadrupole_coupling_size_MHz": 6.03, "highest_NQR_line_MHz": 3.04}}}, "structure": {"cell": {"a": 9.577, "c": 6.148}, "sites": [["Y", "6c", 0.1545, 0.3769, 0], ["Ni", "2a", 0, 0, 0.3337], ["Al", "2b", "1/3", "2/3", 0.4258], ["S", "2b", "1/3", "2/3", 0.7882], ["S", "6c", 0.0906, 0.5693, 0.2717], ["S", "6c", 0.1003, 0.2315, 0.5944]], "relaxed_in": "r²SCAN", "starting_structure": "a calculated one from the Materials Project"}, "ground_state": {"method": "r²SCAN", "program": "our DFT code", "energy_above_hull_meV_per_atom": 3, "magnetic_order": "antiferromagnetic"}, "notes_on_the_results": {"notes": ["By Löwdin's projections, Al's p orbital along the axis of Vzz holds 0.57 electrons, and the two across it 0.54 each on average. These counts move charge from anions to cations, so they compare only between sites with like neighbours, and to about 0.03 electron. In our tests an imbalance of under 0.2 electron followed the gradient poorly.", "The remaining notes are on the crystal's structure and ground state.", "Without a U, the gap in r²SCAN of a compound with moments on an open d shell can be several times too narrow."]}, "run_times": {"this_property": ["Our DFT code, r²SCAN single point with electric field gradients (24 atoms, 96 k-points, spin-polarised): 43 s on 16 vCPUs (AMD EPYC).", "Our DFT code, r²SCAN single point (24 atoms, 96 k-points, spin-polarised): 45 s on 16 vCPUs (AMD EPYC).", "Together these used 23 vCPU-minutes."]}}